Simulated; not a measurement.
{"series": "a molecule that passivates one dangling bond and frees an H atom (at H133, a dangling bond on Si, backed by three O) in a stack of nitrided SiO₂ on strained Si₀.₇₅Ge₀.₂₅(110), by the molecule", "what_changes": "the molecule", "about": "These values are gathered from the members' own records, and the series may have further members that aren't given here. A pair of members is compared in the methods that have both. The methods disagree on it if two put it in opposite orders, each by more than any stated margin, and it's otherwise too close to tell if one is within that margin. Signs are counted likewise. A percentage is null where the mean size is within the margin. Agreement between methods doesn't show that they're right.", "quantities": [{"quantity": "the barrier from the start, in eV", "methods_and_checks": ["Plane-wave PAW DFT, with waves that fade out about a cutoff of 510 eV and end at 561, the one k-point (¼, ¼, ¼) and 0.01 eV of Gaussian smearing. A learned potential proposed each route, and r²SCAN and HSE06 each relaxed its ends and its elastic band, unless a member's note says otherwise. The other hybrids are single points on HSE06's path, and the other functionals on r²SCAN's. Each member has its own lowest route, so the partner atoms can differ, as well as what the series changes. A route has a start and an end. Each is this route's own local minimum, with the reactants or the products side by side, and their lowest form can lie well under it. A site alone was relaxed once from the clean stack's structure, with no search for lower forms. Against 10 measured activation energies of H₂'s reaction with dangling bonds and of the H's loss, with zero-point terms, HSE06 was 0.35 eV off on average (16% of their size). That missed our marks, but beat predicting no change between like cases. The others' mean misses were: HISS 0.36 eV (17%), r²SCAN 0.39 eV (18%). At the Si and Ge of a channel, its barriers counted from H₂ in the gas were on average 0.33 eV too low (21%), and its energies to free an H atom 0.48 eV too high (18%). Some of the measured barriers count from H₂ dissolved in the oxide, which could move that first error by 0.1 eV (6%) either way. Those are all in Si, SiGe, SiC or SiO₂, and no other material's, passivant's or step's energy was checked."], "members": [{"member": "HF", "note": "In HSE06 and r²SCAN the H that is given off ends bonded to Si12, and not as a free atom. In r²SCAN another route's start, with the reactants placed otherwise, lies 0.05 eV under this one's, so the barrier from there is that much higher.", "HSE06": 0.93, "HISS": 1.0, "LC-ωPBE": 0.93, "r²SCAN": 0.84, "r²SCAN+rVV10": 0.84, "RPBE": 0.91}, {"member": "H₂", "HSE06": 0.46, "HISS": 0.47, "LC-ωPBE": 0.52, "r²SCAN": 0.46, "r²SCAN+rVV10": 0.46, "RPBE": 0.55}], "agreement": {"margin": 0.05, "all methods": {"on_each_member's_sign": {"agree": 2, "disagree": 0}, "on_each_pair's_order": {"agree": 1, "disagree": 0}}, "HISS against HSE06": {"on_each_member's_sign": {"agree": 2, "disagree": 0}, "on_each_pair's_order": {"agree": 1, "disagree": 0}, "mean_difference": 0.04, "mean_absolute_difference_as_percent_of_the_mean_size": 5.8, "mean_absolute_difference_in_changes_between_members_as_percent_of_their_mean_size": 12.8}, "LC-ωPBE against HSE06": {"on_each_member's_sign": {"agree": 2, "disagree": 0}, "on_each_pair's_order": {"agree": 1, "disagree": 0}, "mean_difference": 0.03, "mean_absolute_difference_as_percent_of_the_mean_size": 4.3, "mean_absolute_difference_in_changes_between_members_as_percent_of_their_mean_size": 12.8}, "r²SCAN against HSE06": {"on_each_member's_sign": {"agree": 2, "disagree": 0}, "on_each_pair's_order": {"agree": 1, "disagree": 0}, "mean_difference": -0.045, "mean_absolute_difference_as_percent_of_the_mean_size": 6.5, "mean_absolute_difference_in_changes_between_members_as_percent_of_their_mean_size": 19.1}, "r²SCAN+rVV10 against HSE06": {"on_each_member's_sign": {"agree": 2, "disagree": 0}, "on_each_pair's_order": {"agree": 1, "disagree": 0}, "mean_difference": -0.045, "mean_absolute_difference_as_percent_of_the_mean_size": 6.5, "mean_absolute_difference_in_changes_between_members_as_percent_of_their_mean_size": 19.1}, "RPBE against HSE06": {"on_each_member's_sign": {"agree": 2, "disagree": 0}, "on_each_pair's_order": {"agree": 1, "disagree": 0}, "mean_difference": 0.035, "mean_absolute_difference_as_percent_of_the_mean_size": 7.9, "mean_absolute_difference_in_changes_between_members_as_percent_of_their_mean_size": 23.4}}}, {"quantity": "the reverse barrier, in eV", "methods_and_checks": ["Plane-wave PAW DFT, with waves that fade out about a cutoff of 510 eV and end at 561, the one k-point (¼, ¼, ¼) and 0.01 eV of Gaussian smearing. A learned potential proposed each route, and r²SCAN and HSE06 each relaxed its ends and its elastic band, unless a member's note says otherwise. The other hybrids are single points on HSE06's path, and the other functionals on r²SCAN's. Each member has its own lowest route, so the partner atoms can differ, as well as what the series changes. A route has a start and an end. Each is this route's own local minimum, with the reactants or the products side by side, and their lowest form can lie well under it. A site alone was relaxed once from the clean stack's structure, with no search for lower forms. Against 10 measured activation energies of H₂'s reaction with dangling bonds and of the H's loss, with zero-point terms, HSE06 was 0.35 eV off on average (16% of their size). That missed our marks, but beat predicting no change between like cases. The others' mean misses were: HISS 0.36 eV (17%), r²SCAN 0.39 eV (18%). At the Si and Ge of a channel, its barriers counted from H₂ in the gas were on average 0.33 eV too low (21%), and its energies to free an H atom 0.48 eV too high (18%). Some of the measured barriers count from H₂ dissolved in the oxide, which could move that first error by 0.1 eV (6%) either way. Those are all in Si, SiGe, SiC or SiO₂, and no other material's, passivant's or step's energy was checked."], "members": [{"member": "HF", "note": "In HSE06 and r²SCAN the H that is given off ends bonded to Si12, and not as a free atom. In r²SCAN another route's start, with the reactants placed otherwise, lies 0.05 eV under this one's, so the barrier from there is that much higher.", "HSE06": 2.62, "HISS": 2.8, "LC-ωPBE": 2.62, "r²SCAN": 2.6, "r²SCAN+rVV10": 2.6, "RPBE": 2.4}, {"member": "H₂", "HSE06": 0.13, "HISS": 0.21, "LC-ωPBE": 0.24, "r²SCAN": 0.06, "r²SCAN+rVV10": 0.07, "RPBE": 0.02}, {"member": "H₂O", "note": "In HSE06 and r²SCAN the step between the relaxed ends differs from its name, as Si132–O236 is bonded at both ends. This is only the part of a route in which O236–H238 breaks, and its start is a well on that route. In r²SCAN another route's end, with the products placed otherwise, lies 0.06 eV under this one's, so the barrier from there is that much higher.", "HSE06": 0.88, "HISS": 1.09, "LC-ωPBE": 1.16, "r²SCAN": 0.73, "r²SCAN+rVV10": 0.71, "RPBE": 0.61}], "agreement": {"margin": 0.05, "all methods": {"on_each_member's_sign": {"agree": 2, "disagree": 0, "too_close_to_tell": 1}, "on_each_pair's_order": {"agree": 3, "disagree": 0}}, "HISS against HSE06": {"on_each_member's_sign": {"agree": 3, "disagree": 0}, "on_each_pair's_order": {"agree": 3, "disagree": 0}, "mean_difference": 0.157, "mean_absolute_difference_as_percent_of_the_mean_size": 12.9, "mean_absolute_difference_in_changes_between_members_as_percent_of_their_mean_size": 5.2}, "LC-ωPBE against HSE06": {"on_each_member's_sign": {"agree": 3, "disagree": 0}, "on_each_pair's_order": {"agree": 3, "disagree": 0}, "mean_difference": 0.13, "mean_absolute_difference_as_percent_of_the_mean_size": 10.7, "mean_absolute_difference_in_changes_between_members_as_percent_of_their_mean_size": 11.2}, "r²SCAN against HSE06": {"on_each_member's_sign": {"agree": 3, "disagree": 0}, "on_each_pair's_order": {"agree": 3, "disagree": 0}, "mean_difference": -0.08, "mean_absolute_difference_as_percent_of_the_mean_size": 6.6, "mean_absolute_difference_in_changes_between_members_as_percent_of_their_mean_size": 5.2}, "r²SCAN+rVV10 against HSE06": {"on_each_member's_sign": {"agree": 3, "disagree": 0}, "on_each_pair's_order": {"agree": 3, "disagree": 0}, "mean_difference": -0.0833, "mean_absolute_difference_as_percent_of_the_mean_size": 6.9, "mean_absolute_difference_in_changes_between_members_as_percent_of_their_mean_size": 6.0}, "RPBE against HSE06": {"on_each_member's_sign": {"agree": 2, "disagree": 0, "too_close_to_tell": 1}, "on_each_pair's_order": {"agree": 3, "disagree": 0}, "mean_difference": -0.2, "mean_absolute_difference_as_percent_of_the_mean_size": 16.5, "mean_absolute_difference_in_changes_between_members_as_percent_of_their_mean_size": 6.4}}}, {"quantity": "the reaction energy, in eV", "methods_and_checks": ["Plane-wave PAW DFT, with waves that fade out about a cutoff of 510 eV and end at 561, the one k-point (¼, ¼, ¼) and 0.01 eV of Gaussian smearing. A learned potential proposed each route, and r²SCAN and HSE06 each relaxed its ends and its elastic band, unless a member's note says otherwise. The other hybrids are single points on HSE06's path, and the other functionals on r²SCAN's. Each member has its own lowest route, so the partner atoms can differ, as well as what the series changes. A route has a start and an end. Each is this route's own local minimum, with the reactants or the products side by side, and their lowest form can lie well under it. A site alone was relaxed once from the clean stack's structure, with no search for lower forms. Against 10 measured activation energies of H₂'s reaction with dangling bonds and of the H's loss, with zero-point terms, HSE06 was 0.35 eV off on average (16% of their size). That missed our marks, but beat predicting no change between like cases. The others' mean misses were: HISS 0.36 eV (17%), r²SCAN 0.39 eV (18%). At the Si and Ge of a channel, its barriers counted from H₂ in the gas were on average 0.33 eV too low (21%), and its energies to free an H atom 0.48 eV too high (18%). Some of the measured barriers count from H₂ dissolved in the oxide, which could move that first error by 0.1 eV (6%) either way. Those are all in Si, SiGe, SiC or SiO₂, and no other material's, passivant's or step's energy was checked."], "members": [{"member": "HF", "note": "In HSE06 and r²SCAN the H that is given off ends bonded to Si12, and not as a free atom. In r²SCAN another route's start, with the reactants placed otherwise, lies 0.05 eV under this one's, so the barrier from there is that much higher.", "HSE06": -1.68, "HISS": -1.8, "LC-ωPBE": -1.69, "r²SCAN": -1.76, "r²SCAN+rVV10": -1.75, "RPBE": -1.48}, {"member": "H₂", "HSE06": 0.33, "HISS": 0.25, "LC-ωPBE": 0.28, "r²SCAN": 0.4, "r²SCAN+rVV10": 0.39, "RPBE": 0.53}], "agreement": {"margin": 0.05, "all methods": {"on_each_member's_sign": {"agree": 2, "disagree": 0}, "on_each_pair's_order": {"agree": 1, "disagree": 0}}, "HISS against HSE06": {"on_each_member's_sign": {"agree": 2, "disagree": 0}, "on_each_pair's_order": {"agree": 1, "disagree": 0}, "mean_difference": -0.1, "mean_absolute_difference_as_percent_of_the_mean_size": 10.0, "mean_absolute_difference_in_changes_between_members_as_percent_of_their_mean_size": 2.0}, "LC-ωPBE against HSE06": {"on_each_member's_sign": {"agree": 2, "disagree": 0}, "on_each_pair's_order": {"agree": 1, "disagree": 0}, "mean_difference": -0.03, "mean_absolute_difference_as_percent_of_the_mean_size": 3.0, "mean_absolute_difference_in_changes_between_members_as_percent_of_their_mean_size": 2.0}, "r²SCAN against HSE06": {"on_each_member's_sign": {"agree": 2, "disagree": 0}, "on_each_pair's_order": {"agree": 1, "disagree": 0}, "mean_difference": -0.005, "mean_absolute_difference_as_percent_of_the_mean_size": 7.5, "mean_absolute_difference_in_changes_between_members_as_percent_of_their_mean_size": 7.5}, "r²SCAN+rVV10 against HSE06": {"on_each_member's_sign": {"agree": 2, "disagree": 0}, "on_each_pair's_order": {"agree": 1, "disagree": 0}, "mean_difference": -0.005, "mean_absolute_difference_as_percent_of_the_mean_size": 6.5, "mean_absolute_difference_in_changes_between_members_as_percent_of_their_mean_size": 6.5}, "RPBE against HSE06": {"on_each_member's_sign": {"agree": 2, "disagree": 0}, "on_each_pair's_order": {"agree": 1, "disagree": 0}, "mean_difference": 0.2, "mean_absolute_difference_as_percent_of_the_mean_size": 19.9, "mean_absolute_difference_in_changes_between_members_as_percent_of_their_mean_size": 0.0}}}, {"quantity": "the top's height over the separated reactants, with the site neutral, any molecule in the gas and any carrier at the band edge of Si₀.₇₅Ge₀.₂₅, in eV", "methods_and_checks": ["Plane-wave PAW DFT, with waves that fade out about a cutoff of 510 eV and end at 561, the one k-point (¼, ¼, ¼) and 0.01 eV of Gaussian smearing. A learned potential proposed each route, and r²SCAN and HSE06 each relaxed its ends and its elastic band, unless a member's note says otherwise. The other hybrids are single points on HSE06's path, and the other functionals on r²SCAN's. Each member has its own lowest route, so the partner atoms can differ, as well as what the series changes. A route has a start and an end. Each is this route's own local minimum, with the reactants or the products side by side, and their lowest form can lie well under it. A site alone was relaxed once from the clean stack's structure, with no search for lower forms. Against 10 measured activation energies of H₂'s reaction with dangling bonds and of the H's loss, with zero-point terms, HSE06 was 0.35 eV off on average (16% of their size). That missed our marks, but beat predicting no change between like cases. The others' mean misses were: HISS 0.36 eV (17%), r²SCAN 0.39 eV (18%). At the Si and Ge of a channel, its barriers counted from H₂ in the gas were on average 0.33 eV too low (21%), and its energies to free an H atom 0.48 eV too high (18%). Some of the measured barriers count from H₂ dissolved in the oxide, which could move that first error by 0.1 eV (6%) either way. Those are all in Si, SiGe, SiC or SiO₂, and no other material's, passivant's or step's energy was checked."], "members": [{"member": "HF", "note": "In HSE06 and r²SCAN the H that is given off ends bonded to Si12, and not as a free atom. In r²SCAN another route's start, with the reactants placed otherwise, lies 0.05 eV under this one's, so the barrier from there is that much higher.", "HSE06": 0.79, "HISS": 0.84, "LC-ωPBE": 0.8, "r²SCAN": 0.54, "r²SCAN+rVV10": 0.41, "RPBE": 0.92}, {"member": "H₂", "HSE06": 0.49, "HISS": 0.48, "LC-ωPBE": 0.56, "r²SCAN": 0.44, "r²SCAN+rVV10": 0.35, "RPBE": 0.7}, {"member": "H₂O", "note": "In HSE06 and r²SCAN the step between the relaxed ends differs from its name, as Si132–O236 is bonded at both ends. This is only the part of a route in which O236–H238 breaks, and its start is a well on that route. In r²SCAN another route's end, with the products placed otherwise, lies 0.06 eV under this one's, so the barrier from there is that much higher.", "HSE06": 0.41, "HISS": 0.45, "LC-ωPBE": 0.61, "r²SCAN": 0.06, "r²SCAN+rVV10": -0.15, "RPBE": 0.64}], "agreement": {"margin": 0.05, "all methods": {"on_each_member's_sign": {"agree": 2, "disagree": 1}, "on_each_pair's_order": {"agree": 2, "disagree": 0, "too_close_to_tell": 1}}, "HISS against HSE06": {"on_each_member's_sign": {"agree": 3, "disagree": 0}, "on_each_pair's_order": {"agree": 2, "disagree": 0, "too_close_to_tell": 1}, "mean_difference": 0.0267, "mean_absolute_difference_as_percent_of_the_mean_size": 5.9, "mean_absolute_difference_in_changes_between_members_as_percent_of_their_mean_size": 15.8}, "LC-ωPBE against HSE06": {"on_each_member's_sign": {"agree": 3, "disagree": 0}, "on_each_pair's_order": {"agree": 2, "disagree": 0, "too_close_to_tell": 1}, "mean_difference": 0.0933, "mean_absolute_difference_as_percent_of_the_mean_size": 16.6, "mean_absolute_difference_in_changes_between_members_as_percent_of_their_mean_size": 50.0}, "r²SCAN against HSE06": {"on_each_member's_sign": {"agree": 3, "disagree": 0}, "on_each_pair's_order": {"agree": 3, "disagree": 0}, "mean_difference": -0.217, "mean_absolute_difference_as_percent_of_the_mean_size": 38.5, "mean_absolute_difference_in_changes_between_members_as_percent_of_their_mean_size": 78.9}, "r²SCAN+rVV10 against HSE06": {"on_each_member's_sign": {"agree": 2, "disagree": 1}, "on_each_pair's_order": {"agree": 3, "disagree": 0}, "mean_difference": -0.36, "mean_absolute_difference_as_percent_of_the_mean_size": 63.9, "mean_absolute_difference_in_changes_between_members_as_percent_of_their_mean_size": 110.5}, "RPBE against HSE06": {"on_each_member's_sign": {"agree": 3, "disagree": 0}, "on_each_pair's_order": {"agree": 3, "disagree": 0}, "mean_difference": 0.19, "mean_absolute_difference_as_percent_of_the_mean_size": 33.7, "mean_absolute_difference_in_changes_between_members_as_percent_of_their_mean_size": 26.3}}}, {"quantity": "the reaction energy between the separated reactants and products, in eV", "methods_and_checks": ["Plane-wave PAW DFT, with waves that fade out about a cutoff of 510 eV and end at 561, the one k-point (¼, ¼, ¼) and 0.01 eV of Gaussian smearing. A learned potential proposed each route, and r²SCAN and HSE06 each relaxed its ends and its elastic band, unless a member's note says otherwise. The other hybrids are single points on HSE06's path, and the other functionals on r²SCAN's. Each member has its own lowest route, so the partner atoms can differ, as well as what the series changes. A route has a start and an end. Each is this route's own local minimum, with the reactants or the products side by side, and their lowest form can lie well under it. A site alone was relaxed once from the clean stack's structure, with no search for lower forms. Against 10 measured activation energies of H₂'s reaction with dangling bonds and of the H's loss, with zero-point terms, HSE06 was 0.35 eV off on average (16% of their size). That missed our marks, but beat predicting no change between like cases. The others' mean misses were: HISS 0.36 eV (17%), r²SCAN 0.39 eV (18%). At the Si and Ge of a channel, its barriers counted from H₂ in the gas were on average 0.33 eV too low (21%), and its energies to free an H atom 0.48 eV too high (18%). Some of the measured barriers count from H₂ dissolved in the oxide, which could move that first error by 0.1 eV (6%) either way. Those are all in Si, SiGe, SiC or SiO₂, and no other material's, passivant's or step's energy was checked."], "members": [{"member": "HF", "note": "In HSE06 and r²SCAN the H that is given off ends bonded to Si12, and not as a free atom. In r²SCAN another route's start, with the reactants placed otherwise, lies 0.05 eV under this one's, so the barrier from there is that much higher.", "HSE06": -0.97, "HISS": -1.12, "LC-ωPBE": -1.05, "r²SCAN": -1.04, "r²SCAN+rVV10": -1.1, "RPBE": -0.63}, {"member": "H₂", "HSE06": 0.32, "HISS": 0.24, "LC-ωPBE": 0.28, "r²SCAN": 0.45, "r²SCAN+rVV10": 0.43, "RPBE": 0.55}], "agreement": {"margin": 0.05, "all methods": {"on_each_member's_sign": {"agree": 2, "disagree": 0}, "on_each_pair's_order": {"agree": 1, "disagree": 0}}, "HISS against HSE06": {"on_each_member's_sign": {"agree": 2, "disagree": 0}, "on_each_pair's_order": {"agree": 1, "disagree": 0}, "mean_difference": -0.115, "mean_absolute_difference_as_percent_of_the_mean_size": 17.8, "mean_absolute_difference_in_changes_between_members_as_percent_of_their_mean_size": 5.4}, "LC-ωPBE against HSE06": {"on_each_member's_sign": {"agree": 2, "disagree": 0}, "on_each_pair's_order": {"agree": 1, "disagree": 0}, "mean_difference": -0.06, "mean_absolute_difference_as_percent_of_the_mean_size": 9.3, "mean_absolute_difference_in_changes_between_members_as_percent_of_their_mean_size": 3.1}, "r²SCAN against HSE06": {"on_each_member's_sign": {"agree": 2, "disagree": 0}, "on_each_pair's_order": {"agree": 1, "disagree": 0}, "mean_difference": 0.03, "mean_absolute_difference_as_percent_of_the_mean_size": 15.5, "mean_absolute_difference_in_changes_between_members_as_percent_of_their_mean_size": 15.5}, "r²SCAN+rVV10 against HSE06": {"on_each_member's_sign": {"agree": 2, "disagree": 0}, "on_each_pair's_order": {"agree": 1, "disagree": 0}, "mean_difference": -0.01, "mean_absolute_difference_as_percent_of_the_mean_size": 18.6, "mean_absolute_difference_in_changes_between_members_as_percent_of_their_mean_size": 18.6}, "RPBE against HSE06": {"on_each_member's_sign": {"agree": 2, "disagree": 0}, "on_each_pair's_order": {"agree": 1, "disagree": 0}, "mean_difference": 0.285, "mean_absolute_difference_as_percent_of_the_mean_size": 44.2, "mean_absolute_difference_in_changes_between_members_as_percent_of_their_mean_size": 8.5}}}]}